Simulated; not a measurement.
{"formula": "LaRh3Ga2", "space_group": "P6/mmm", "property": "Bader charges", "method": {"name": "r²SCAN, with Bader's analysis of the density", "program": "our DFT code", "known_error": "In our tests on over 100 crystals, our DFT code's and VASP's mean charges of an element differed by 0.01 e in the median, and by about 0.3 e at most, in perchlorates, where our DFT code's match a calculation with all the electrons."}, "notes": ["A Bader charge is not an oxidation state: in a salt it's usually smaller, and in an alloy it also counts how the atoms share the space.", "Our own script averages the atoms' charges, and gives any maximum of the density on a bond between two like atoms of a non-metal or metalloid to those atoms.", "Electrons between the atoms, as in an electride, count as an atom's unless the density has a maximum there."], "structure": {"cell": {"a": 5.654, "c": 3.79}, "sites": [["La", "1a", 0, 0, 0], ["Rh", "3g", 0.5, 0, 0.5], ["Ga", "2c", "1/3", "2/3", 0]], "relaxed_in": "r²SCAN", "starting_structure": "a calculated one from the Materials Project"}, "values": {"mean_charges_e": {"La": 1.6, "Rh": -0.76, "Ga": 0.33}, "mean_basin_volumes_Å3": {"La": 21.3, "Rh": 19.3, "Ga": 12.9}}, "ground_state": {"method": "r²SCAN", "program": "our DFT code", "energy_above_hull_meV_per_atom": 0, "magnetic_order": "none"}, "run_times": {"this_property": ["Our DFT code, r²SCAN single point with Bader charges (6 atoms, 1,053 k-points): 18 s on 4 vCPUs (Intel Xeon)."]}}